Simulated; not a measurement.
{"formula": "K5Hf2F13", "space_group": "C2/m", "property": "spin–orbit splittings at the band edges", "method": {"name": "r²SCAN with spin–orbit coupling", "program": "dft", "known_error": "In our tests on 11 semiconductors with no atom heavier than tellurium, r²SCAN's split-off energies were typically 5% under the measured ones (in Carrier and Wei, arXiv:cond-mat/0403409), while its gaps are usually too narrow, and its spin splittings have had only one test against measurement (Sakano et al., arXiv:1205.3005)."}, "notes": ["The bands, and so the gap, were made self-consistent with spin–orbit coupling, with no atom moved.", "The crystal has an inversion, which with time reversal keeps every level twofold, so no band's spins are split.", "Coordinates of k are in the reciprocal axes of the conventional cell.", "The remaining notes are on the crystal's structure and ground state.", "The gap of a halide in r²SCAN is typically 25 to 35% too narrow, by our tests."], "values": {"r²SCAN_gap_without_the_coupling_eV": 7.37, "r²SCAN_gap_with_the_coupling_eV": 7.37, "valence_top_at": "zone-boundary point k = (1, 0, −0.5)", "conduction_bottom_at": "Γ", "valence_spin_splitting_meV": 0, "valence_spin_splitting_coefficient_α_eV_Å": 0, "conduction_spin_splitting_meV": 0, "conduction_spin_splitting_coefficient_α_eV_Å": 0}, "structure": {"cell": {"a": 12.491, "b": 6.077, "c": 8.946, "beta": 97.6}, "sites": [["K", "2a", 0, 0, 0], ["K", "4i", 0.1553, 0, 0.4281], ["K", "4i", 0.2786, 0, 0.8421], ["Hf", "4i", 0.4268, 0, 0.2644], ["F", "2d", 0, 0.5, 0.5], ["F", "8j", 0.0505, 0.2834, 0.2532], ["F", "8j", 0.1322, 0.2968, 0.9106], ["F", "8j", 0.1713, 0.285, 0.6409]], "relaxed_in": "r²SCAN", "starting_structure": "a guess, made by putting other elements into another crystal's structure, and relaxing or resizing it with learned potentials"}, "ground_state": {"method": "r²SCAN", "program": "dft", "energy_above_hull_meV_per_atom": 1, "magnetic_order": "none"}, "notes_on_the_results": {"notes": ["Without the coupling, neither edge is a threefold level that lies clear of the other bands, so no split-off energy is given."]}, "run_times": {"this_property": ["r²SCAN+SOC single point with band energies (20 atoms, 30 k-points, with a search for the band edges over many further k-points): 56 s on 16 vCPUs (Intel Xeon)."]}}